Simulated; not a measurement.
{"formula": "Sc4AuAl3", "space_group": "P4/mmm", "property": "Bader charges", "method": {"name": "r²SCAN, with Bader's analysis of the density", "program": "our DFT code", "known_error": "In our tests on over 100 crystals, our DFT code's and VASP's mean charges of an element differed by 0.01 e in the median, and by about 0.3 e at most, in perchlorates, where our DFT code's match a calculation with all the electrons."}, "notes": ["Sites are numbered by element in the order of the structure's list, and are given only where an element's atoms differ by 0.05 e or more.", "A Bader charge is not an oxidation state: in a salt it's usually smaller, and in an alloy it also counts how the atoms share the space.", "Our own script averages the atoms' charges, and gives any maximum of the density on a bond between two like atoms of a non-metal or metalloid to those atoms.", "Electrons between the atoms, as in an electride, count as an atom's unless the density has a maximum there.", "The values leave out spin–orbit coupling."], "values": {"mean_charges_e": {"Sc": 1.39, "Au": -1.82, "Al": -1.25}, "charges_of_unlike_sites_e": {"Sc1": 1.49, "Sc2": 1.29}, "mean_basin_volumes_Å3": {"Sc": 12.2, "Au": 28.5, "Al": 25.8}}, "structure": {"cell": {"a": 3.408, "c": 13.308}, "sites": [["Sc", "2g", 0, 0, 0.1232], ["Sc", "2g", 0, 0, 0.3757], ["Au", "1c", 0.5, 0.5, 0], ["Al", "1d", 0.5, 0.5, 0.5], ["Al", "2h", 0.5, 0.5, 0.2519]], "relaxed_in": "r²SCAN", "starting_structure": "a calculated one from the Alexandria database"}, "ground_state": {"method": "r²SCAN", "program": "our DFT code", "energy_above_hull_meV_per_atom": 30, "magnetic_order": "none"}, "run_times": {"this_property": ["Our DFT code, r²SCAN single point with Bader charges (8 atoms, 600 k-points): 15 s on 4 vCPUs (AMD EPYC)."]}}